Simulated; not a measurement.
{"formula": "BaCo2Ge2", "space_group": "Fddd", "property": "orbital make-up of the electronic states", "method": {"name": "r²SCAN, with Löwdin's projections of the states", "program": "our DFT code", "known_error": "In our tests on 61 crystals, our DFT code and VASP agreed within 0.05 eV on a centre and 1 point on a share nine times in ten, but another choice of orbitals often changes a share by 10 to 60% of itself, and typically moves a centre by 0.1 eV, or by 0.3 for an early metal's d and 0.7 for a metal's p."}, "notes": ["Our DFT code projects the states on free atoms' orbitals, made orthogonal by Löwdin's method, and our own script averages over energy, so counts and shares are approximate.", "A shell's centre is the mean energy of the middle 80% of its filled states, over all its element's atoms, and its marks are the means around their 10% and 90% points. Its count includes its share of the bonds, so a formally empty shell has one too.", "Energies are from the Fermi level, and states are counted down to −12 eV, or −17 for Ba 5p, Ge 4s and Ge 4p. A shell may have gaps between its marks, so its centre is a mean and needn't be a level. Weight in a distant band can pull a mark far out, and the centre too.", "Densities of states are of both spins, and are converged to about 5%, except beside narrow peaks and in dips. Those at the Fermi level are averaged over about 0.1 eV, so beside a steep edge they take in its tail.", "The rest of the states lies in shells that aren't named, such as most elements' outer s, or in no orbital, as between the atoms. Most metals' empty p shells aren't projected on, so their neighbours' counts and shares take in part of that weight.", "The empty d shell of Ba is projected on for the shares, and not for the counts.", "The d shell of Ba is wide enough to take in part of the neighbours' states, so its weight at the Fermi level can be too high.", "These states are calculated without spin–orbit coupling, which would split Ba 5p.", "The remaining notes are on the crystal's structure and ground state.", "r²SCAN puts the magnetic metals Cr, Fe and Co too low in energy beside many of their compounds, so one that has been made can seem unstable, most of all where that element is among its competing phases.", "r²SCAN can give a metal moments that are too large, or that the real one lacks, and can choose the wrong order."], "values": {"filled_shells": {"Ba 5p": {"electrons_per_atom": 6.0, "centre_eV": -13.42, "lower_mark_eV": -13.7, "upper_mark_eV": -12.3}, "Co 3d": {"electrons_per_atom": 8.0, "centre_eV": -1.91, "lower_mark_eV": -3.4, "upper_mark_eV": -0.7}, "Ge 4s": {"electrons_per_atom": 1.6, "centre_eV": -8.87, "lower_mark_eV": -10.0, "upper_mark_eV": -5.7}, "Ge 4p": {"electrons_per_atom": 3.3, "centre_eV": -2.95, "lower_mark_eV": -5.5, "upper_mark_eV": -1.1}}, "states_at_the_fermi_level_per_eV_per_atom": 0.47, "mean_states_per_eV_per_atom_in_ranges_from_the_fermi_level": {"−1.5 to 0 eV": 1.08, "−0.3 to 0 eV": 0.48, "0 to 0.3 eV": 0.59, "0 to 1.5 eV": 0.65}, "shares_at_the_fermi_level_percent": {"Co 3d": 56, "Ge 4p": 20, "Ba 5d": 12, "Ge 4s": 3, "the rest": 8}, "states_at_the_fermi_level_per_eV_per_atom_of_its_element": {"Ba 5d": 0.29, "Co 3d": 0.66, "Ge 4s": 0.034, "Ge 4p": 0.23}}, "structure": {"origin_choice": 2, "cell": {"a": 6.388, "b": 10.47, "c": 11.808}, "sites": [["Ba", "8a", 0.125, 0.125, 0.125], ["Co", "16g", 0.125, 0.125, 0.5038], ["Ge", "16f", 0.125, 0.4486, 0.125]], "relaxed_in": "r²SCAN", "starting_structure": "a calculated one from the Alexandria database"}, "ground_state": {"method": "r²SCAN", "program": "our DFT code", "energy_above_hull_meV_per_atom": 93, "magnetic_order": "antiferromagnetic"}, "notes_on_the_results": {"notes": ["Within 1.5 eV of the Fermi level the density of states, per eV and atom and averaged over about 0.1 eV, is highest (2.17) at the lower end of that range. Within 1.5 eV of the Fermi level it is lowest (0.33) at the upper end of that range.", "The remaining notes are on the crystal's structure and ground state.", "Another structure of this formula, one from the Materials Project in space group I4/mmm, lies 40 meV per atom below the crystal."]}, "run_times": {"this_property": ["Our DFT code, r²SCAN single point with density of states, 2 runs (10 atoms, 7×7×7 k-mesh, 13×13×13 k-mesh for the density of states, spin-polarised): 99 s to 2.0 min each on 16 vCPUs (AMD EPYC).", "Of these, the runs added for the analysis of the shells (methods run: r²SCAN) used 32 vCPU-minutes.", "Of these, the runs added for the analysis of the Fermi level (methods run: r²SCAN) used 26 vCPU-minutes.", "A calculation may also rest on runs that weren't added for it."]}}